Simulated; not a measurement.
{"formula": "MgTi2O5", "space_group": "Cmcm", "property": "point defect", "of": {"defect": "Al on Mg's site"}, "method": {"name": "r²SCAN supercell at one k-point, searched from several starting structures in PBEsol, corrected for its size, and set against HSE06's band edges", "program": "VASP 6.6.1, with our DFT code for the band edges and the permittivity, and pydefect 0.10.1 for the correction", "known_error": "Twenty donors' levels were 0.15 eV from measured ones on average, but the seven deeper than 0.1 eV were 0.4 off and the worst 1.4; formation energies were 0.5 eV off for Schottky and Frenkel pairs, nearly all in halides, and a like calculation of neutral oxygen vacancies was 0.8 eV off."}, "notes": ["Charges from +1 to −1 were calculated, in a supercell of 80 atoms whose images lie 9.7 Å apart. There, at one mean-value k-point, away from Γ, VASP relaxed eight defect structures with PBEsol, and then, with r²SCAN, the best at each charge that the defect held. A relaxation stops, often at its first step in the second functional, once it is predicted to gain under 4 meV more in the first or 8 meV in the second, and that gain is counted. One that runs out of steps may have up to 50 meV left. The size correction (after Kumagai and Oba) uses a static permittivity of 19 to 27 by axis.", "Only the nearest neighbours are listed, so longer bonds may be left out. In such a compound of Ti, HSE06's gap may be too wide as well as too narrow, and the levels' depths err with it. The edges' error also passes into the formation energies of charged states, and of those with a shallow or localised carrier.", "The remaining notes are on the crystal's structure and ground state.", "In a wide-gap oxide of Ti, V, Nb, Ta, Mo or W, the gap in r²SCAN is typically 0 to 15% below the measured edge of absorption, by our tests."], "caution": "Some of these results are doubtful; see the notes after them.", "structure": {"cell": {"a": 3.729, "b": 9.725, "c": 10.015}, "sites": [["Mg", "4c", 0, 0.196, 0.25], ["Ti", "8f", 0, 0.1328, 0.5672], ["O", "4c", 0, 0.7832, 0.25], ["O", "8f", 0, 0.0465, 0.113], ["O", "8f", 0, 0.3137, 0.0623]], "relaxed_in": "r²SCAN", "starting_structure": "a calculated one from the Materials Project"}, "values": {"host_band_gap_eV": 4.48, "stable_charges": [1], "further_charges_may_be_stable": true, "transition_levels": [], "formation_energy_with_fermi_level_at_valence_band_top_eV": {"+1": -3.66}, "formation_energy_with_fermi_level_in_mid_gap_eV": -1.42, "growth_for_these_energies": {"favours_the_defect": "most", "chemical_potentials_from_elements_at_0_K_eV": {"Al": -2.57, "Mg": -2.44}, "in_equilibrium_with": ["solid TiO₂ from the Materials Project", "solid Al₂O₃ from the Materials Project", "solid Mg₁₁Ti₂₅O₆₀ from the Materials Project"]}}, "ground_state": {"method": "r²SCAN", "program": "our DFT code", "energy_above_hull_meV_per_atom": 0, "magnetic_order": "none"}, "notes_on_the_results": {"notes": ["Aligned by the mean electrostatic potential, HSE06's valence-band top lies 0.66 eV below r²SCAN's, and its conduction-band bottom 0.58 eV above r²SCAN's, whose gap is 3.24 eV with the supercell's settings. Unless it is said below, a deep level stays put while those edges move, so its depth changes by that edge's shift.", "It isn't known whether the defect can turn negative.", "At a charge of +1, it has 6 O at 1.87 to 2.16 Å, where Mg had 6 O at 2.00 to 2.20 Å. At a charge of 0 the defect has the localised electron. 54% of its orbital is on one Ti, with 26% in all on three more Ti nearby. The first Ti's 6 bonds to O, of 1.86 to 2.17 Å, lengthen by between 0.00 and 0.06 Å.", "The following capture's numbers are only for information, and aren't settled, since the energy of one of its two charges isn't. At a charge of 0 the defect can capture a hole from the valence-band top, which frees 4.12 eV. The atoms then move, by 0.7 amu^½ Å in mass-weighted distance, and give 0.49 eV to phonons, so the emission peaks at 3.64 eV. Of that relaxation, 0.28 eV is the correction for the cell's size, mostly for the ions' polarisation beyond it. The motion and its forces are only those within the cell. By the forces that set off that motion, the phonons' mean energy is 84 meV, and so the Huang–Rhys factor is 5.8. That makes the band 0.48 eV wide at half its height in the cold, and 0.50 eV at 300 K. The two states' parabolas cross 6.8 eV up, which is the classical barrier to capture without light. Any error in HSE06's gap passes into these energies.", "An electron traps itself beside it by 0.36 eV, and in the perfect crystal by 0.24 eV, so the defect hardly binds it, and the energy and levels at a charge of 0 aren't counted.", "These numbers aren't settled, and are only for information. With the Fermi level at the valence-band top, the formation energy came out at 0.47 eV at a charge of 0. A localised carrier's energy is from an orbital of the distorted cell without it, and moves with its band edge from r²SCAN to HSE06. Counted from the valence-band top, the runs put the level (+1/0) at 4.12 eV.", "O₂ is taken as no richer than at 1000 K and 1 bar, and all else is at 0 K. With the Fermi level less than 3.66 eV above the valence-band top its energy is below zero, so it would form until it had pushed the Fermi level back."]}, "run_times": {"this_property": ["Our DFT code, r²SCAN single point (16 atoms, 48 k-points): 5 s on 4 vCPUs (AMD EPYC).", "Our DFT code, HSE06 single point with band energies (16 atoms, 30 k-points, bands at 3 k-points): 40 s on 16 vCPUs (AMD EPYC).", "Our DFT code, r²SCAN single point with band energies (16 atoms, 108 k-points, bands at 4 k-points): 7 s on 4 vCPUs (AMD EPYC).", "Our DFT code, r²SCAN DFPT Γ-point phonons, permittivity and Born charges with their ground state (16 atoms, 48 k-points, further k-points of its own for the field's response): 28 s on 16 vCPUs (AMD EPYC).", "pydefect, finite-size charge corrections, 14 runs: 2 to 4 s each on 4 vCPUs (AMD EPYC), summing to 41 s.", "Its runs, timed or not, include those on the perfect crystal, and any on an element, but not those behind its hull of competing phases."]}}